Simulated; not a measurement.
{"formula": "Pb2(SeO4)F2", "space_group": "C2/c", "property": "effective masses", "method": {"name": "r²SCAN without spin–orbit coupling or phonons, as the bare bands' conductivity masses, averaged over each edge's carriers at 300 K", "program": "The DFT code and BoltzTraP2 26.3.1", "known_error": "Without spin–orbit coupling, masses in compounds of Tl, Pb, Bi, Po or At can be far off, and in our tests on two lead chalcogenides were about four times the measured ones or more."}, "notes": ["A carrier's mass is the harmonic mean over directions.", "The distance to the next band is the least at one k-point, among the states within 0.1 eV of the edge.", "Spin–orbit coupling on its heavy atoms can change the masses markedly.", "Values are capped at 50 mₑ. A heavier mass is only rough, and the interpolation's noise can make it far too light.", "Coordinates of k are in the reciprocal axes of the conventional cell.", "The remaining notes are on the crystal's structure and ground state.", "The gap in r²SCAN is typically 20 to 30% too narrow, by our tests.", "With spin–orbit coupling a gap in r²SCAN is usually too narrow, so it needn't be nearer the real one than the gap without."], "values": {"electron_mass_mₑ": 1.1, "electron_masses_by_direction_mₑ": {"normal to the bc plane": 0.77, "along c": 0.88, "along b": 5.3}, "electron_density_of_states_mass_mₑ": 1.5, "effective_density_of_conduction_states_at_300_K_per_cm3": 4.7e+19, "conduction_bottom_at": "zone-boundary point k = (1, 0, 0)", "distance_to_the_next_conduction_band_eV": 0.42, "hole_mass_mₑ": 1.3, "hole_masses_by_direction_mₑ": {"along c": 0.82, "along b": 0.99, "normal to the bc plane": "over 50"}, "hole_density_of_states_mass_mₑ": 3.0, "effective_density_of_valence_states_at_300_K_per_cm3": 1.3e+20, "valence_top_at": "zone-boundary point k = (0.5, 0.5, 0)", "distance_to_the_next_valence_band_eV": 0.6}, "structure": {"cell": {"a": 14.172, "b": 4.613, "c": 8.825, "beta": 108.74}, "sites": [["Pb", "8f", 0.1606, 0.0108, 0.0781], ["Se", "4e", 0, 0.4592, 0.25], ["O", "8f", 0.0072, 0.2448, 0.4043], ["O", "8f", 0.1016, 0.3431, 0.7922], ["F", "8f", 0.2472, 0.4508, 0.6198]], "relaxed_in": "r²SCAN", "starting_structure": "a calculated one from the Open Quantum Materials Database"}, "ground_state": {"method": "r²SCAN", "program": "dft", "energy_above_hull_meV_per_atom": 0, "magnetic_order": "none"}, "notes_on_the_results": {"notes": ["Holes, whose edge lies at the zone-boundary point k = (0.5, 0.5, 0): 0.82 mₑ along c, 0.99 along b and 82 normal to the bc plane, with a harmonic mean of 1.34. Their density-of-states mass, with all bands and valleys, is 3.00 mₑ. At the edge's own wavevector, the next band lies 0.83 eV lower. Among the states within 0.1 eV of the edge, that vertical distance falls to about 0.60 eV."]}, "run_times": {"this_property": ["r²SCAN single point with band energies, 5 runs (18 atoms, 36 k-points): from 10 s (bands at 64 k-points) to 20 s (bands at 320 k-points) on 16 vCPUs (AMD EPYC), summing to 80 s.", "BoltzTraP2, band interpolation and Boltzmann transport (18 atoms, 4 bands, 578 irreducible k-points): 9 s on 4 vCPUs (AMD EPYC).", "Together these used 22 vCPU-minutes."]}}